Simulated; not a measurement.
{"formula": "Cs2Pb2ICl5", "space_group": "Amm2", "property": "orbital make-up of the electronic states", "method": {"name": "r²SCAN+rVV10, with Löwdin's projections of the states", "program": "our DFT code", "known_error": "In our tests on 61 crystals, our DFT code and VASP agreed within 0.05 eV on a centre and 1 point on a share nine times in ten, but another choice of orbitals often changes a share by 10 to 60% of itself, and typically moves a centre by 0.1 eV, or by 0.3 for an early metal's d and 0.7 for a metal's p."}, "notes": ["Our DFT code projects the states on free atoms' orbitals, made orthogonal by Löwdin's method, and our own script averages over energy, so counts and shares are approximate.", "A shell's centre is the mean energy of the middle 80% of its filled states, over all its element's atoms, and its marks are the means around their 10% and 90% points. Its count includes its share of the bonds, so a formally empty shell has one too.", "Energies are from the valence-band top, and states are counted down to −17 eV. A shell may have gaps between its marks, so its centre is a mean and needn't be a level. Weight in a distant band can pull a mark far out, and the centre too.", "The shares of the highest filled and the lowest empty state are means over any states that are degenerate with them. Those within 0.3 eV can differ, since a flatter band nearby can outweigh that state.", "The rest of the states lies in shells that aren't named, such as most elements' outer s, or in no orbital, as between the atoms. Most metals' empty p shells aren't projected on, so their neighbours' counts and shares take in part of that weight.", "The empty d shell of Cs isn't projected on, so the other atoms' shares take in part of that weight.", "These states are calculated without spin–orbit coupling, which would split Cs 5p, I 5p and Pb 6p.", "The remaining notes are on the crystal's structure and ground state.", "Without spin–orbit coupling, the gap in r²SCAN+rVV10 of a halide of Tl or Pb is typically about 10% too narrow.", "With spin–orbit coupling a gap in r²SCAN+rVV10 is usually too narrow, so it needn't be nearer the real one than the gap without."], "values": {"filled_shells": {"Cs 5p": {"electrons_per_atom": 6.0, "centre_eV": -7.84, "lower_mark_eV": -7.9, "upper_mark_eV": -7.8}, "Pb 6s": {"electrons_per_atom": 1.9, "centre_eV": -6.87, "lower_mark_eV": -9.2, "upper_mark_eV": -1.3}, "Pb 6p": {"electrons_per_atom": 1.3, "centre_eV": null, "lower_mark_eV": null, "upper_mark_eV": -2.2}, "I 5p": {"electrons_per_atom": 5.5, "centre_eV": -1.74, "lower_mark_eV": -3.3, "upper_mark_eV": -1.2}, "Cl 3p": {"electrons_per_atom": 5.6, "centre_eV": -2.71, "lower_mark_eV": -4.2, "upper_mark_eV": -1.9}}, "shares_within_0.3_eV_of_the_valence_band_top_percent": {"Cl 3p": 47, "Pb 6s": 28, "I 5p": 19, "Pb 6p": 4, "the rest": 1}, "shares_within_0.3_eV_of_the_conduction_band_bottom_percent": {"Pb 6p": 82, "Cl 3p": 3, "I 5p": 1, "the rest": 13}, "shares_of_the_highest_filled_state_percent": {"Cl 3p": 50, "Pb 6s": 30, "I 5p": 19}, "shares_of_the_lowest_empty_state_percent": {"Pb 6p": 85, "Cl 3p": 1, "I 5p": 1, "the rest": 12}}, "structure": {"cell": {"a": 5.687, "b": 11.85, "c": 11.07}, "sites": [["Cs", "2a", 0, 0, 0], ["Cs", "2a", 0, 0, 0.4677], ["Pb", "4e", 0.5, 0.2366, 0.2214], ["I", "2b", 0.5, 0, 0.7701], ["Cl", "2b", 0.5, 0, 0.1794], ["Cl", "4d", 0, 0.222, 0.2222], ["Cl", "4e", 0.5, 0.1935, 0.4705]], "relaxed_in": "r²SCAN+rVV10", "starting_structure": "a calculated one, made by putting other elements into a structure from the Materials Project or the Crystallography Open Database and relaxing it with the learned potential PET-OMat"}, "ground_state": {"method": "r²SCAN+rVV10", "program": "our DFT code", "energy_above_hull_meV_per_atom": 32, "magnetic_order": "none"}, "notes_on_the_results": {"notes": ["Part of Pb 6p lies far down, among the s bands, which pull its lower mark down to −15.0 eV, and can pull its centre too, which comes out at −5.22 eV, so neither is given as a value.", "The highest energy at which Cs 5p holds most of the states is −7.72 eV, with no empty range between that and the next filled states."]}, "run_times": {"this_property": ["Our DFT code, r²SCAN+rVV10 single point with density of states (10 atoms, 45 k-points, 490-point k-mesh for the density of states): 73 s on 16 vCPUs (Intel Xeon)."]}}